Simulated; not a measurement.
{"formula": "GdTa7O19", "space_group": "P-6c2", "property": "magnetic ground state among collinear orders", "method": {"name": "r²SCAN", "program": "dft", "known_error": "On compounds whose moments are Gd's in our tests, it told rightly whether a magnet has a net moment or is an antiferromagnet in 74 of 88, and gave a net moment to 14 of the 68 antiferromagnets. Its competing phases and elements may have used one too. Put on one zero, their energies agreed within 0.13 meV per atom in nine of ten, but about one magnetic run in fifty ended in another state."}, "notes": ["The moments are spins alone, and a site's is that within a sphere whose radius is about 0.4 of its atom's shortest bond.", "The values with spin–orbit coupling rest on a further run, with no atom moved and the spins started along c. All the others leave it out.", "This is the lowest state found from six collinear starts.", "In a wide-gap oxide of Ti, V, Nb, Ta, Mo or W, the gap in r²SCAN is typically 0 to 15% below the measured edge of absorption, by our tests.", "With spin–orbit coupling a gap in r²SCAN is usually too narrow, so it needn't be nearer the real one than the gap without."], "caution": "Some of these results are doubtful; see the notes after them.", "values": {"magnetic_order": "ferromagnetic", "kind_of_order_is_decided_in_this_method": false, "net_moment_μB_per_formula_unit": 7.0, "magnetisation_T": 0.24, "site_moments_μB": {"Gd": 6.9}, "with_spin_orbit": {"sizes_of_spin_moments_μB": {"Gd": 6.87}, "net_spin_moment_μB_per_formula_unit": 6.97}, "without_it_on_the_same_k_points": {"sizes_of_spin_moments_μB": {"Gd": 6.9}, "net_spin_moment_μB_per_formula_unit": 7.0}}, "structure": {"cell": {"a": 6.219, "c": 19.933}, "sites": [["Gd", "2a", 0, 0, 0], ["Ta", "2c", "1/3", "2/3", 0], ["Ta", "12l", 0.0268, 0.3338, 0.1559], ["O", "4g", 0, 0, 0.1315], ["O", "4h", "1/3", "2/3", 0.1669], ["O", "6k", 0.044, 0.2899, 0.25], ["O", "12l", 0.0969, 0.3809, 0.0563], ["O", "12l", 0.4205, 0.0871, 0.6534]], "relaxed_in": "r²SCAN", "starting_structure": "a calculated one from the Materials Project"}, "ground_state": {"method": "r²SCAN", "program": "dft", "energy_above_hull_meV_per_atom": 0}, "notes_on_the_results": {"notes": ["The lowest orders that were compared lie within 1 meV per magnetic atom of each other, so in this method the crystal would order only below about 10 K, if at all, unless other pairs of spins couple more strongly.", "The magnetic order is undecided, since the lowest states are too close to rank with confidence. One of them has opposed spins and no net moment, and the values are for another.", "The ground state's band edges weren't searched for again with spin–orbit coupling, so its gap with that may be too wide."]}}